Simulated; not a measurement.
{"property": "binding energies and charge levels of a defect pair", "host": "germanium", "formula": "Ge", "space_group": "Fd-3m", "defect": "S on a site of Ge next to S on a site of Ge", "symbol": "S_Ge–S_Ge", "method": "The defects' values and the gaps are calculated by DFT, and not measured. The main ones are the hybrid HSE06's, with r²SCAN's beside them where those were obtained. The program is the DFT code, a plane-wave PAW code, at 420 eV, with one mean-value k-point in each supercell. In every functional the cell is held at r²SCAN's lattice, and the host's sites and the distances between them are r²SCAN's. At each charge r²SCAN relaxed many starts in the small cell (sites, bonds made or broken, spins and random moves), and the best of those in the main cell. HSE06 then relaxed the best few at the charges that might be stable, with further starts where a carrier might settle on one atom. In the main cell the lowest states' energies add r²SCAN's change from that k-point to a 2×2×2 mesh. Charged cells have Kumagai and Oba's correction (Phys. Rev. B 89, 195205), by our own code, with the static permittivity. Band edges are the perfect crystal's in the same functional, a hybrid's from a coarse mesh plus r²SCAN's change to a fine one, and they aren't shifted to the measured gap. As a check of the size, r²SCAN's lowest structures were relaxed again in the large cell. There is no spin–orbit coupling, dispersion term or vibrational energy. Each run's spin is collinear and fixed. Open shells with no net spin were tried only on dangling bonds in a covalent crystal, or where some moments had turned over by themselves. Holes on separate anions were mostly tried only with parallel spins, so their net spin is undecided.", "known_error": "Against 60 measured levels of pairs, most of them in Si and none a deep one in an oxide, this method's HSE06 missed by 0.09 eV on average and by at most 0.42, so close levels or spins may be in the wrong order, and 14 of the 60 came out metastable or at or beyond a band's edge. Against 18 measured binding energies HSE06 missed by 0.21 eV on average and by at most 0.74, nearly always binding too strongly. Other functionals' values weren't checked against measurements. Levels in wide-gap oxides and nitrides are probably less sure, since they move with the share of exact exchange. The large cell moved about 95% of r²SCAN's levels and bindings by 0.09 eV or less, though it tends to move a layered host's further. Searching 61 defects again, with three times the random moves, found a lower state in HSE06 for 5 of them, by 0.2 to 0.5 eV, and at 7 of 183 stable charges.", "definitions": "The two parts are nearest neighbours of their kinds of site, and an interstitial lies beside its partner or on an atom beside it. A binding energy is the separate parts' energy less the pair's, so it's positive where they attract. At a fixed charge the parts share it in the cheapest way that their counted states allow, which may leave a hole (h⁺) or an electron (e⁻) to the crystal. At a given Fermi level each has its own stable charge, and electrons come and go at that level. A neutral defect is the lowest of its neutral state and its charged ones with their carriers given to the crystal, at the band's edge or self-trapped. Each charge has the lowest sites, shape and spin that were found for it, so a level may join states on unlike sites. Levels are thermodynamic. Stable charges, structures and unlabelled values are HSE06's. A level at or just beyond an edge is of a localised state, and may lie inside the real gap, above all where HSE06's is too narrow. Another functional's values are for the same charges, from its own valence band, and may lie outside its own gap. They're left out where no such state was obtained in it, or its lowest isn't counted. A state isn't counted if a carrier has over 30% of its weight spread on the far half of the atoms, so shallow, hydrogen-like levels are missing, and such a donor or acceptor shows as charged across the gap. Nor is one in which the host breaks down at an extreme charge, by joining its anions with more holes than the parts bring or by further atoms leaving their sites, though most that have a milder charge's shape do count, as do most pairs with v_O at +2. Such states weren't searched in full. A state's energy is its cell's less the perfect cell's, with its electrons exchanged at the valence band's top and no reservoir for its atoms. Its nearest atoms are in Å from its middle. An atom's moment is the spin in its share of the cell, which can be a neighbour's dangling bond's. A small v is a vacancy.", "notes_with_values_in_HSE06_unless_they_name_another_method": ["Some of these results are doubtful; see the notes after them."], "band_gap_eV": {"HSE06": 0.75, "r2SCAN": 0.35}, "binding_energies": {"at_fixed_charge": [{"reaction": "S_Ge(+1) + S_Ge(+1) → S_Ge–S_Ge(+2)", "binding_eV": {"HSE06": 2.1, "r2SCAN": 1.88, "r2SCAN_in_the_large_cell": 1.98}}], "by_fermi_level_in_HSE06": [{"fermi_level": "the valence band's top", "reaction": "S_Ge(+2) + S_Ge(+2) + 2 e⁻ → S_Ge–S_Ge(+2)", "binding_eV": {"HSE06": 1.52}}, {"fermi_level": "mid-gap", "reaction": "S_Ge(+1) + S_Ge(+1) → S_Ge–S_Ge(+2)", "binding_eV": {"HSE06": 2.1}}, {"fermi_level": "the conduction band's bottom", "reaction": "S_Ge(0) + S_Ge(0) → S_Ge–S_Ge(+2) + 2 e⁻", "binding_eV": {"HSE06": 1.51}}], "between_neutral_defects_in_HSE06": {"binding_eV": {"HSE06": 1.51}, "with_their_carriers_in_the_crystal": ["S_Ge–S_Ge(+2)"]}}, "stable_charges_in_HSE06": [2], "charge_transition_levels": [], "parts_alone": {"S_Ge": {"stable_charges_in_HSE06": [2, 1, 0], "charge_transition_levels": [{"transition": "(+2/+1)", "above_valence_band_eV": {"HSE06": 0.29, "r2SCAN": 0.04, "r2SCAN_in_the_large_cell": 0.1}, "below_conduction_band_in_HSE06_eV": 0.46}, {"transition": "(+1/0)", "above_valence_band_eV": {"HSE06": 0.45, "r2SCAN": 0.27, "r2SCAN_in_the_large_cell": 0.4}, "below_conduction_band_in_HSE06_eV": 0.3}]}}, "states": [{"method": "HSE06, with r²SCAN's change to the finer mesh in its energy", "charge": 2, "stable_for_fermi_levels_eV": [0.0, 0.75], "net_spin_μB": 0, "structure": "One S lies 0.38 Å from a 4-fold site of Ge, with 3 Ge at 2.38 to 2.39 Å. One S lies 0.38 Å from a 4-fold site of Ge, with 3 Ge at 2.38 to 2.39 Å. Those two atoms are 3.22 Å apart.", "energy_eV": {"HSE06": 6787.026}, "of_which_Kumagai_Oba_correction_eV": 0.214, "nearest_atoms": ["S 0.93 0.93 0.93", "S -0.93 -0.93 -0.93", "Ge 2.20 -0.63 2.21", "Ge 0.63 -2.21 -2.21", "Ge 2.20 2.20 -0.63", "Ge -2.21 0.63 -2.21", "Ge -0.63 2.20 2.21", "Ge -2.21 -2.21 0.63"]}], "search": {"charges_tried": [0, 1, 2, 3, 4, 5, 6], "r2SCAN_relaxations_in_the_small_cell": 258, "r2SCAN_relaxations_in_the_main_cell": 7, "HSE06_relaxations": 3}, "host_crystal": {"lattice": "relaxed in r²SCAN", "primitive_cell_Å": ["0.0000 2.8377 -2.8377", "-2.8373 -2.8377 0.0000", "0.0000 2.8377 2.8377"], "atoms_Å": ["Ge -2.1280 0.7094 -2.1283", "Ge -0.7093 2.1283 2.1283"], "static_permittivity_in_r2SCAN_xx_yy_zz": [17.6, 17.6, 17.6], "supercells": {"small": {"atoms": 64, "nearest_image_Å": 11.3}, "main": {"atoms": 216, "nearest_image_Å": 17.0, "matrix": [[3, 6, 3], [3, 0, 3], [3, 0, -3]], "k_point": [0.23, -0.23, -0.25]}, "large": {"atoms": 440, "nearest_image_Å": 23.7}}}, "notes_on_the_results": {"notes_with_values_in_HSE06_unless_they_name_another_method": ["S_Ge–S_Ge(+1) has a state whose carrier is too diffuse for this cell (36% of it is on the far half of the atoms), which isn't counted. As the cell gives it, it would be stable by up to 0.35 eV, so a level near that band may be missing."]}, "run_times": ["search of many r²SCAN relaxations, four at a time, in the small cell, 9 runs (64 atoms): 708 to 1,940 s each on 16 vCPUs (AMD EPYC, Intel Xeon).", "r²SCAN relaxation, in the main cell: 79 s on 32 vCPUs (AMD EPYC).", "r²SCAN relaxation, in the main cell, 7 runs: 6 to 9 s each on one H100.", "HSE06 band edges, in the primitive cell (2 atoms): 10 s on 32 vCPUs (AMD EPYC).", "r²SCAN band edges, in the primitive cell, 2 runs (2 atoms): 6 to 20 s each on 32 vCPUs (AMD EPYC).", "HSE06 relaxation, in the main cell, 4 runs: 16 to 39 s each on one H100.", "r²SCAN single point, in the main cell on 2×2×2 k-points: 239 s on 32 vCPUs (AMD EPYC).", "r²SCAN single point, in the main cell on 2×2×2 k-points, 4 runs: 11 to 19 s each on one H100.", "r²SCAN single point, in the main cell, 2 runs: 5 to 8 s each on one H100.", "r²SCAN relaxation, in the large cell, 3 runs: 14 to 31 s each on one H100."]}